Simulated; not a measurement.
{"film": "amorphous In–Ga–Zn oxide (In:Ga:Zn = 10:1:1)", "defect": "one H in an oxygen vacancy", "method": "Plane-wave PAW DFT in VASP 6.6.1, with the potentials In_d, Ga_d_GW, Zn, O and H, at 450 eV, in a periodic amorphous cell of about 72 metal atoms, made self-consistent at the one k-point (¼, ¼, ¼). Each run begins with a rough one in PBEsol, which in a charged cell gives a BRMIX warning, as it starts from neutral atoms. Every run is a single point at a structure that r²SCAN relaxed in our DFT code, in a cell that a learned potential had quenched. A defect's structure is a minimum from a search about one site. It needn't be the lowest there, nor its charge the stable one. The cell has one defect for about 100 O, and a uniform background cancels any charge. Its O are matched to the perfect film's by the least movement, which also names any vacant site, and a distance from the defect is from the nearest of that site and its H. r²SCAN and LAK are meta-GGAs, and HSE06 is a screened hybrid. A shift is a core electron's binding energy, as XPS sees it, less its element's mean in the perfect cell. An initial-state shift has no hole, and is that of the depth of r²SCAN's 1s level, for the metals too. A shift with the hole comes from the cost in total energy of taking an electron from one atom's O 1s, In 3d, Ga 2p or Zn 2p shell and out of the cell, while the valence electrons relax, without spin, and the atoms and the other core electrons are held. That cost less the 1s level's depth is set against its mean over eight O, or two atoms of that metal, drawn at random from the perfect cell, and the difference is added to the initial-state shift. A defect's cell is aligned with the perfect one on the levels of the half of the atoms that lie furthest from the defect. The atoms described are any hydroxyl's O, the nearest metal to any H on metal and, where electrons are trapped, the nearby metal or pair of metals whose spheres gain most s electrons in r²SCAN. Beside an H, those must also match the metals that hold the electrons in our DFT code. If that leaves no O or no metal, the most changed one is added, which is that within 4 Å whose 1s level the defect moves most, up or down. In, Ga and Zn count as bonded to O within 2.65, 2.35 and 2.5 Å, and to H within 2.45, 2.2 and 2.25, and H to O within 1.3.", "film's_making": "The film is modelled by 7 cubic, periodic and stoichiometric cells of 177 atoms, with no surface and no hydrogen of their own. A learned potential cooled each from a melt, at 30 K/ps from 1,900 to 700 K, at no pressure. Most compositions were cooled more slowly, but those like this one then tend to crystallise. 1 more of this film's cells was dropped for beginning to crystallise. r²SCAN relaxed the cells to zero pressure, though a cube keeps a shear stress of about 1 GPa, and aged them: it put a vacancy (neutral, and +2) or a proton at each O, or a hydride beside each metal atom, relaxed, undid that and relaxed again, and kept any form that was over 0.04 eV lower with no O–O or metal–metal bond. A wider search can still find lower ones. A sputtered or ALD film isn't made so, and its structure may differ.", "known_errors": "An initial-state shift can have the wrong sign beside a defect: in our first 450 or so defects, r²SCAN's hole added 0.4 to 1.0 eV at a hydroxyl, and took 0.3 to 1.0 eV from a metal with trapped electrons, 0.2 ± 0.1 from a hydride's metal and 0.1 ± 0.2 from an O beside a vacancy. Beside a charged defect that was alone, with no free carriers, the shifts would be roughly 0.2 eV higher for each positive charge and lower for each negative one, which can be 100% of them, and that isn't added. The few drawn atoms leave the zero of the shifts with a hole unsure by about 0.04 eV, or 8% of a shift of 0.5 eV. In five defects' cells, a cutoff of 600 eV or four k-points moved r²SCAN's shifts by at most 0.01 eV, or 2% of their mean size. Between gases, such shifts were within about 5% of those of PySCF with all electrons, though each metal had only two or three gases. No larger cell was tried, and no second code has repeated a film.", "lab_check": "Against hydroxyls' measured O 1s shifts in eight crystalline hydroxides and oxyhydroxides, r²SCAN's were 14% (0.16 eV) off on average, mostly too small, which passes our bar of 25%. LAK's and HSE06's were 12% off. In amorphous InGaZnO₄, ZnGa₂O₄ and ZnAl₂O₄, seven separations of O 1s from a metal's line, less the same in that metal's own oxide, were 92% (0.23 eV) off in r²SCAN, which misses that bar, though the sources themselves scatter by 0.1 to 0.3 eV. The shifts of metal–metal bonds in GaSe and InSe had the right sign and were 33% too small, but are too few for a test. No shift at a vacancy or a hydride was checked.", "series": "XPS shifts: single H atoms in oxygen vacancies in amorphous In–Ga–Zn oxide (In:Ga:Zn = 10:1:1)", "cell": {"name": "cell 5, site 176", "atoms_with_no_defect": "In60 Ga6 Zn6 O105", "side_Å": 13.35, "film's_density_g/cm³": 6.57}, "charge": "+1", "hydrogen_is": "H on metal", "metals_about_the_vacant_site_in_the_perfect_film": "In2Ga", "atoms_within_4_Å_of_the_defect_or_described_below,_by_their_numbers_in_this_cell,_xyz_in_Å": "the vacant site: 0.20 -0.29 0.15; H 176: 0.00 0.00 0.00; In 56: -1.50 -0.62 0.69; In 55: 1.50 0.98 1.32; O 132: 2.58 -0.13 -0.16; O 162: -0.89 -2.46 1.57; Ga 63: 2.13 -0.72 -1.88; O 134: 0.88 -0.34 2.92; O 154: -0.14 2.19 1.94; O 90: 0.83 0.25 -2.80; O 94: -2.66 1.27 0.31; In 48: 1.04 -2.41 2.38; O 133: 1.29 -2.39 -2.01; In 40: -1.36 2.90 0.21; O 143: 0.01 3.20 -1.30; O 122: -2.34 -0.29 2.55; O 140: -3.21 -1.33 -0.35; O 79: 2.76 -2.62 1.02; O 112: 2.47 2.58 0.43; In 24: -3.47 0.41 -1.53; In 3: -0.95 0.83 3.78", "atoms": [{"line": "O 1s of atom 94", "is": "the most changed O within 4 Å", "neighbours_(and_how_many_O_each_metal_has)": "In at 2.08 Å (5 O), In at 2.18 Å (5 O), In at 2.25 Å (4 O), In at 2.37 Å (5 O)", "from_the_defect_Å": 2.96, "in_the_perfect_film": "In at 2.04 Å (5 O), In at 2.09 Å (5 O), In at 2.12 Å (5 O)", "moved_from_there_Å": 0.34, "initial-state_shift_in_r²SCAN_eV": 0.28, "of_which_the_change_from_the_perfect_film_eV": 0.44, "shift_with_the_hole_eV": {"r²SCAN": 0.18, "LAK": 0.2, "HSE06": 0.19}}, {"line": "In 3d of atom 56", "is": "the nearest metal to an H on metal", "neighbours": "O at 2.08, 2.12, 2.13 and 2.25 Å; H at 1.76 Å; nearest metal In at 3.14 Å", "from_the_defect_Å": 1.76, "in_the_perfect_film": "O at 2.04, 2.06, 2.12, 2.13 and 2.15 Å; nearest metal In at 3.12 Å", "moved_from_there_Å": 0.22, "initial-state_shift_in_r²SCAN_eV": 0.53, "of_which_the_change_from_the_perfect_film_eV": 0.65, "shift_with_the_hole_eV": {"r²SCAN": 0.37, "LAK": 0.36, "HSE06": 0.38}}], "other_atoms_within_4_Å": {"columns": "the atom (and its neighbours), its distance from the defect in Å, its initial-state shift in r²SCAN, and the change in that from the perfect film, in eV", "rows": ["In 55 (5 O and 1 H, was 6 O) 2.16 0.24 0.19", "O 132 (In3Ga) 2.41 0.59 0.31", "O 162 (In4) 2.81 0.31 0.05", "Ga 63 (4 O) 2.84 0.33 0.29", "O 134 (In4) 2.85 0.44 0.17", "O 154 (In4) 2.93 0.40 -0.01", "O 90 (In2Ga) 2.93 -0.02 -0.07", "In 48 (5 O) 3.19 0.21 -0.03", "O 133 (In3Ga) 3.20 -0.09 -0.22", "In 40 (5 O) 3.21 0.10 0.05", "O 143 (In3Zn) 3.45 -0.15 0.11", "O 122 (In4) 3.48 0.31 0.27", "O 140 (In2GaZn) 3.49 0.70 0.15", "O 79 (In3) 3.57 -0.06 0.07", "O 112 (In2Zn) 3.60 -0.61 0.05", "In 24 (5 O) 3.82 0.09 0.17", "In 3 (6 O) 3.97 0.30 0.13"]}, "initial-state_shifts_in_r²SCAN_of_the_cell's_104_O": {"mean_change_from_the_perfect_film_of_the_12_within_4_Å_eV": 0.11, "greatest_eV": {"here": 0.76, "at_the_same_sites_in_the_perfect_film": 0.67}, "number_over_+0.8_eV": {"here": 0, "at_the_same_sites_in_the_perfect_film": 0}}, "rough_addition_to_the_shifts_beside_the_defect_if_it_were_alone,_with_no_background_or_free_carriers,_as_a_point_charge_in_the_film's_calculated_static_permittivity_eV": 0.17, "mean_seconds_for_one_hole_on_16_vCPUs,_with_the_last_two_starting_from_r²SCAN's_orbitals": {"the start in PBEsol": 276, "r²SCAN": 425, "LAK": 437, "HSE06": 2664}, "run_times": ["r²SCAN ground state, with core levels and field gradients, in VASP, 2 runs (177 atoms): 734 to 831 s each on 16 vCPUs (AMD EPYC, Intel Xeon).", "single points with a core hole in r²SCAN, then LAK, then HSE06, in VASP, 2 runs (177 atoms): 3,082 to 4,525 s each on 16 vCPUs (AMD EPYC, Intel Xeon).", "LAK ground state, with core levels and field gradients, in VASP (177 atoms): 993 s on 16 vCPUs (Intel Xeon).", "HSE06 ground state, with core levels and field gradients, in VASP (177 atoms): 3,069 s on 16 vCPUs (Intel Xeon)."]}